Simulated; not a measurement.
{"formula": "Bi3InTa4O16", "space_group": "P1", "property": "refractive index and optical absorption", "method": {"name": "r²SCAN by independent particles, moved to HSE06's gap, without excitons, local fields, phonons or spin–orbit coupling", "program": "dft", "known_error": "In our tests on 54 crystals with direct gaps over 1.2 eV, it missed the refractive index measured below the gap by 3% on average, while Abbe numbers were about a quarter too high, and absorption near the edge was often only half the measured."}, "notes": ["If p, d or f levels of Bi form a band edge, spin–orbit coupling mixes them, which can brighten a weak or forbidden transition, though not one that parity forbids.", "The onsets share the error of HSE06's gap. In our tests on 35 oxides of early transition metals to which it gave over 4 eV, HSE06's gap was always wider than the measured one, mostly an edge of absorption, by 1.0 eV on average.", "Coordinates of k are in the reciprocal axes of the conventional cell.", "The remaining notes are on the crystal's structure and ground state.", "With spin–orbit coupling a gap in r²SCAN is usually too narrow, so it needn't be nearer the real one than the gap without."], "caution": "Some of these results are doubtful; see the notes after them.", "structure": {"cell": {"a": 5.472, "b": 7.705, "c": 7.649, "alpha": 101.53, "beta": 92.48, "gamma": 90.76}, "sites": [["Bi", "1a", 0, 0, 0], ["Bi", "1a", 0.0399, 0.4874, 0.9434], ["Bi", "1a", 0.5339, 0.7375, 0.7045], ["In", "1a", 0.5663, 0.2466, 0.6493], ["Ta", "1a", 0.0381, 0.938, 0.5003], ["Ta", "1a", 0.0585, 0.4324, 0.4807], ["Ta", "1a", 0.503, 0.8035, 0.1697], ["Ta", "1a", 0.5316, 0.303, 0.1474], ["O", "1a", 0.1329, 0.675, 0.5012], ["O", "1a", 0.192, 0.8975, 0.2681], ["O", "1a", 0.2404, 0.2465, 0.995], ["O", "1a", 0.2803, 0.8009, 0.9305], ["O", "1a", 0.2771, 0.4327, 0.7117], ["O", "1a", 0.347, 0.0137, 0.6253], ["O", "1a", 0.3628, 0.3231, 0.3829], ["O", "1a", 0.4224, 0.558, 0.1527], ["O", "1a", 0.5867, 0.0624, 0.1553], ["O", "1a", 0.7207, 0.8275, 0.3706], ["O", "1a", 0.7168, 0.2862, 0.9218], ["O", "1a", 0.7372, 0.7479, 0.9792], ["O", "1a", 0.8029, 0.4847, 0.6606], ["O", "1a", 0.8545, 0.4011, 0.2671], ["O", "1a", 0.8653, 0.928, 0.7198], ["O", "1a", 0.9151, 0.1717, 0.5035]], "relaxed_in": "r²SCAN", "starting_structure": "a calculated one from the Materials Project"}, "values": {"refractive_index_at_long_wavelengths": 2.26, "electronic_permittivity": 5.12, "refractive_index_at_589_nm": 2.34, "refractive_index_at_589_nm_by_polarisation": {"at 6° from c": 2.31, "nearly perpendicular to the ac plane": 2.33, "nearly perpendicular to the bc plane": 2.38}, "birefringence_at_long_wavelengths": 0.062, "birefringence_at_589_nm": 0.067, "abbe_number": 24, "onset_of_direct_absorption_at_1_per_μm_eV": 4.33, "onset_above_band_gap_eV": 0.16, "onset_of_direct_absorption_at_10_per_μm_eV": 4.78, "direct_absorption_at_589_nm_per_μm": 0, "efficiency_of_an_ideal_solar_cell_0.5_μm_thick_by_direct_absorption_percent": 0.0}, "ground_state": {"method": "r²SCAN", "program": "dft", "energy_above_hull_meV_per_atom": 29, "magnetic_order": "none"}, "notes_on_the_results": {"notes": ["Every transition is moved up by 0.81 eV, which makes the least direct gap 4.31 eV, as in HSE06. The band gap in HSE06 is 4.18 eV, and without phonons nothing is absorbed between the two.", "The transition across r²SCAN's least direct gap, at the zone-boundary point k = (0, 0, 0.5), is weak: its Kane energy 2|p|²/m is 0.04 eV, as a mean over polarisations. The first transition at that point whose mean Kane energy is 1 eV or more lies 1.44 eV higher.", "The polarisations' onsets lie close together: their spread, from where one reaches 1 per μm to where all do, is 0.06 eV.", "Up to 11 eV, the mean ε₂, smoothed, has a peak of 9.0 at 6.2 eV.", "Spin–orbit coupling, which is left out, narrows the least direct gap by 0.38 eV, and may move the onsets by as much.", "The remaining notes are on the crystal's structure and ground state.", "Without spin–orbit coupling, a wide gap in r²SCAN of an oxide of Bi is typically within about 10% of the measured edge of absorption."]}, "run_times": {"this_property": ["HSE06 single point with band energies (24 atoms, 18 k-points, bands at 8 k-points): 60 s on 16 vCPUs (AMD EPYC).", "r²SCAN single point with independent-particle optics, 2 runs (24 atoms, 54 k-points): 26 s (1 k-point for the optics, 61 empty bands) and 5.6 min (90 empty bands) on 16 vCPUs (AMD EPYC).", "Together these used 1.9 vCPU-hours."]}}